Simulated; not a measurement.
{"formula": "MgNbMoO6", "space_group": "P4_2nm", "property": "band gap and magnetic moments under pressure", "method": {"name": "r²SCAN+U (U = 2.7 eV on Mo), from cells of slightly less and more volume with the shape and atoms relaxed, at 0 K", "program": "dft", "known_error": "In our tests of r²SCAN on nine mostly stiff crystals without moments, the gap's dE/d ln V was on average 1.0 eV from the measured one and its dE/dP 7 meV per GPa, though a soft crystal's error per GPa can be many times that, and those tests say nothing of a magnet's slopes."}, "notes": ["The remaining notes are on the crystal's structure and ground state.", "The gap in r²SCAN+U may be too narrow, but a U on Mo or W can also open a gap in a crystal that is really a metal.", "r²SCAN+U can choose the wrong magnetic order, or give one to a crystal that really has none.", "A U can give moments to a compound with one d electron that really has none, as it does the metal SrVO₃, and VO₂, whose ions really pair."], "caution": "Some of these results are doubtful; see the notes after them.", "values": {"gap_slope_with_pressure_meV_per_GPa": -9.1, "gap_slope_with_log_volume_eV": 1.72, "least_direct_gap_slope_with_log_volume_eV": 1.59, "log_moment_slope_with_log_volume": 0.43, "hydrostatic_bulk_modulus_GPa": 190}, "structure": {"cell": {"a": 4.653, "c": 9.337}, "sites": [["Mg", "2a", 0, 0, 0], ["Nb", "2a", 0, 0, 0.3415], ["Mo", "2a", 0, 0, 0.6679], ["O", "4c", 0.1928, 0.1928, 0.4974], ["O", "4c", 0.2035, 0.2035, 0.8252], ["O", "4c", 0.2116, 0.2116, 0.1734]], "relaxed_in": "r²SCAN+U (U = 2.7 eV on Mo)", "starting_structure": "a calculated one from the Alexandria database"}, "ground_state": {"method": "r²SCAN+U", "program": "dft", "energy_above_hull_meV_per_atom": 55, "band_gap_eV": 1.4, "magnetic_order": "ferromagnetic", "kind_of_order_is_decided_in_this_method": false}, "notes_on_the_results": {"notes": ["With 2% less and more volume (steps of 0.02 in ln V), and the shape and atoms relaxed, in the same magnetic order, the pressure changes by +3.97 and −3.62 GPa, which is a bulk modulus of 190 GPa. Each 1% of volume changes a by 0.34% and c by 0.31%.", "The r²SCAN+U gap changes by −32 meV when squeezed and by +37 meV when stretched, so dE/d ln V is 1.72 eV and dE/dP is −9.1 meV per GPa.", "The least direct gap changes by −31 meV when squeezed and by +33 meV when stretched, so its dE/d ln V is 1.59 eV and its dE/dP is −8.4 meV per GPa.", "The integral of the spin density's size, which is 0.14 μB per atom, changes by −0.83% when squeezed and by +0.90% when stretched, so d ln m/d ln V is 0.43. The net moment doesn't change.", "Its elastic constants didn't settle whether the structure is mechanically stable, and these results are for it with its symmetry kept.", "The remaining notes are on the crystal's structure and ground state.", "The magnetic order is undecided, since the lowest states are too close to rank with confidence.", "The gap depends on the order: in r²SCAN+U and on the same k-points, another state, with opposed spins and no net moment, has a gap that is 0.22 eV wider."]}, "run_times": {"this_property": ["r²SCAN+U relaxation in a fixed cell, 5 runs (18 atoms, 192 k-points, spin-polarised): from 25 s (4 steps) to 51 s (6 steps) on 16 vCPUs (AMD EPYC), summing to 3.0 min.", "r²SCAN+U single point with band energies, 3 runs (18 atoms, 192 k-points, bands at 34 k-points, spin-polarised): 16 to 19 s each on 16 vCPUs (AMD EPYC), summing to 52 s.", "Together these used 62 vCPU-minutes."]}}